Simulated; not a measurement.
{"formula": "Y2CuZn", "space_group": "Fm-3m", "property": "plasma frequency and Fermi velocity", "method": {"name": "r²SCAN", "program": "The DFT code and BoltzTraP2 26.3.1", "known_error": "In our tests on 28 metals, its plasma frequencies missed the measured ones by 13% in the median and were mostly too high, most of all in the magnets Fe and FeSn, at 1.7 and 2.6 times the measured."}, "notes": ["BoltzTraP2 interpolated the bands from 220 irreducible k-points. The sums over the Fermi surface are at 300 K, without spin–orbit coupling. The plasma frequency is Drude's, unscreened. All electrons are taken to have one mean free path λ, which isn't calculated. Correlations that make electrons heavier are left out."], "structure": {"cell": {"a": 7.032}, "sites": [["Y", "8c", 0.25, 0.25, 0.25], ["Cu", "4a", 0, 0, 0], ["Zn", "4b", 0.5, 0.5, 0.5]], "relaxed_in": "r²SCAN", "starting_structure": "a calculated one from the Materials Project"}, "values": {"plasma_frequency_eV": 4.41, "rms_fermi_velocity_1e5_m_per_s": 4.73, "resistivity_times_mean_free_path_1e-16_ohm_m2": 12.7}, "ground_state": {"method": "r²SCAN", "program": "dft", "energy_above_hull_meV_per_atom": 23, "magnetic_order": "none"}, "notes_on_the_results": {"notes": ["On their own k-mesh, these sums have 0.72 states per eV and atom at the Fermi level.", "The remaining notes are on the crystal's structure and ground state.", "Another structure of this formula, one built by analogy with a form of Tb₂CuZn, in space group P4/mmm, lies 9 meV per atom below the crystal."]}, "run_times": {"this_property": ["r²SCAN single point with band energies, 5 runs (4 atoms, 8×8×8 k-mesh): from 6 s (bands at 45 k-points) to 10 s (bands at 320 k-points) on 4 vCPUs (AMD EPYC), summing to 39 s.", "BoltzTraP2, band interpolation and Boltzmann transport, 3 runs (4 atoms, 4 bands): from 5 s (45 irreducible k-points) to 7 s (220 irreducible k-points) on 4 vCPUs (AMD EPYC), summing to 18 s.", "Together these used 3.8 vCPU-minutes."]}}